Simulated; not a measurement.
{"formula": "InS", "space_group": "I4/mmm", "property": "phonon spectrum", "method": {"name": "harmonic phonons by finite displacements in r²SCAN", "program": "Our DFT code for the forces and phonopy 4.13 for the interpolation, with our own scripts for the force constants and sums", "known_error": "In our tests of r²SCAN, 11 of 136 crystals with a measured structure had an imaginary mode, and in 7 crystals whose lowest mode was at 20i to 73i cm⁻¹, VASP's lay within 9 cm⁻¹ of it."}, "notes": ["The force constants are from frozen waves at 13 distinct wavevectors, on a superlattice that is at least 15 Å across.", "The LO–TO splitting is from Born charges and ε∞ found by perturbation theory in our DFT code with r²SCAN.", "The zone's boundary is listed only where a wave doubles the cell.", "The dispersion's lines are in the reciprocal axes of the conventional cell, and run from Γ up to the wave that doubles the primitive cell. A point with * is interpolated, which is least sure for the lowest branches, and can make a real mode imaginary. At ζ = 0 the longitudinal modes have their shift for that direction.", "A negative frequency is an imaginary one.", "Wavevectors q are in the reciprocal axes of the conventional cell."], "caution": "Some of these results are doubtful; see the notes after them.", "values": {"has_imaginary_modes": true, "most_imaginary_frequency_cm-1": -49, "most_imaginary_at": "q = (0, 0, 1)", "highest_frequency_cm-1": 316, "optical_frequencies_at_gamma_cm-1": [-32, -32, 31, 31, 185, 217, 217, 248, 301], "frequencies_at_zone_boundary_cm-1": {"q = (0, 0, 1)": [-49, -49, 29, 29, 94, 94, 117, 142, 210, 210, 289, 316], "q = (1/2, 1/2, 0)": [-9, 42, 56, 64, 78, 98, 141, 162, 239, 246, 269, 295], "q = (1/2, 0, 1/2)": [52, 62, 68, 117, 118, 159, 182, 188, 191, 225, 285, 299]}, "dispersion_cm-1": {"(ζ, 0, 0)": {"ζ = 0": [-32, -32, 0, 0, 0, 31, 185, 217, 217, 248, 250, 301], "ζ = 1/4*": [28, 42, 49, 71, 81, 125, 181, 209, 211, 245, 262, 300], "ζ = 1/2": [52, 61, 71, 109, 118, 165, 181, 191, 191, 225, 282, 301], "ζ = 3/4*": [29, 49, 61, 90, 99, 140, 140, 143, 205, 214, 289, 310], "ζ = 1": [-49, -49, 29, 29, 94, 94, 117, 142, 210, 210, 289, 316]}, "(ζ, ζ, 0)": {"ζ = 0": [-32, -32, 0, 0, 0, 31, 185, 217, 217, 248, 250, 301], "ζ = 1/8*": [-21, 29, 36, 50, 58, 63, 182, 206, 222, 252, 254, 300], "ζ = 1/4": [25, 44, 54, 78, 91, 95, 173, 180, 231, 234, 265, 299], "ζ = 3/8*": [38, 53, 53, 81, 90, 99, 147, 164, 228, 242, 269, 298], "ζ = 1/2": [-9, 42, 56, 64, 78, 98, 141, 162, 239, 246, 269, 295]}, "(0, 0, ζ)": {"ζ = 0": [-32, -32, 0, 0, 0, 31, 31, 185, 217, 217, 300, 301], "ζ = 1/4*": [-38, -38, 15, 15, 36, 47, 47, 180, 216, 216, 299, 303], "ζ = 1/2": [-44, -44, 23, 23, 70, 70, 71, 169, 214, 214, 294, 309], "ζ = 3/4*": [-48, -48, 27, 27, 87, 87, 101, 154, 211, 211, 290, 314], "ζ = 1": [-49, -49, 29, 29, 94, 94, 117, 142, 210, 210, 289, 316]}}, "density_of_states": {"bin_width_cm-1": 20, "percent_of_modes": [1, 5, 10, 10, 8, 9, 4, 7, 7, 5, 7, 8, 1, 3, 11, 3], "percent_imaginary": 2.6}, "mean_frequency_cm-1": null, "zero_point_energy_meV_per_atom": null, "vibrational_entropy_J_per_K_mol_atoms": null, "isochoric_heat_capacity_J_per_K_mol_atoms": null}, "measured": ["Measured on InS (Pnnm): highest zone-centre phonon 317.6 cm⁻¹ (single crystal, 300 K, Raman scattering)."], "structure": {"cell": {"a": 3.981, "c": 11.272}, "sites": [["In", "4e", 0, 0, 0.124], ["S", "4e", 0, 0, 0.3481]], "relaxed_in": "r²SCAN", "starting_structure": "a calculated one from the Materials Cloud three-dimensional crystals database, as copied in the data set Massive Atomic Diversity"}, "ground_state": {"method": "r²SCAN", "program": "our DFT code", "energy_above_hull_meV_per_atom": 44, "magnetic_order": "none"}, "notes_on_the_results": {"notes": ["There are imaginary modes at 6 of the 13 wavevectors that were calculated. The lowest calculated mode is 49i cm⁻¹ at the zone-boundary point q = (0, 0, 1). It has 94% of its kinetic energy on In, and moves the atoms mostly perpendicular to c. In moves furthest. So the crystal would distort at 0 K, unless zero-point motion prevents it. Heat can make such a structure stable, which harmonic phonons can't show.", "The optical frequencies at Γ are without the shift of the longitudinal modes, which takes none above the highest.", "The sums over the modes don't count as values, since they need every mode to be real. With every imaginary mode, which is 2.6% of all, taken as a real one of the same size, the sums over the zone give a mean frequency of 151 cm⁻¹, a zero-point energy of 28.0 meV per atom, and at 298 K an entropy of 39.3 and a heat capacity of 23.6 J/(K·mol of atoms).", "The remaining notes are on the crystal's structure and ground state.", "The crystal lies 44 meV per atom above another structure of this formula, one built by analogy with a form of InSe, in space group P6_3/mmc.", "Another structure of this formula, a measured one (COD 1540925) in space group Pnnm, lies 39 meV per atom below the crystal.", "In r²SCAN, a gap as narrow as this crystal's is often half the real one, or less."]}, "run_times": {"this_property": ["Our DFT code, r²SCAN single point, 5 runs (4 atoms, 576 k-points): 7 to 20 s each on 4 vCPUs (AMD EPYC), summing to 84 s.", "Our DFT code, r²SCAN single point, 37 runs: from 9 s (8 atoms, 288 k-points) to 25 s (16 atoms, 144 k-points) on 16 vCPUs, summing to 11 min.", "Our DFT code, r²SCAN DFPT permittivity and Born charges with their ground state (4 atoms, 243 k-points, 1,125-point k-mesh for the density and further k-points of its own for the field's response): 40 s on 4 vCPUs (AMD EPYC 7R32).", "phonopy, phonon spectrum and thermal properties from given force constants (4 atoms): 2 s on 4 vCPUs (AMD EPYC).", "phonopy, phonon density of states from given force constants (4 atoms): 2 s on 4 vCPUs (AMD EPYC).", "phonopy, phonon dispersion from given force constants (4 atoms): 1 s on 4 vCPUs (AMD EPYC).", "Together these used 3.2 vCPU-hours."]}}